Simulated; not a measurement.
{"formula": "CdCrSnS4", "space_group": "Imma", "property": "orbital make-up of the electronic states", "method": {"name": "r²SCAN, with Löwdin's projections of the states", "program": "our DFT code", "known_error": "In our tests on 61 crystals, our DFT code and VASP agreed within 0.05 eV on a centre and 1 point on a share nine times in ten, but another choice of orbitals often changes a share by 10 to 60% of itself, and typically moves a centre by 0.1 eV, or by 0.3 for an early metal's d and 0.7 for a metal's p."}, "notes": ["Our DFT code projects the states on free atoms' orbitals, made orthogonal by Löwdin's method, and our own script averages over energy, so counts and shares are approximate.", "A shell's centre is the mean energy of the middle 80% of its filled states, over all its element's atoms, and its marks are the means around their 10% and 90% points. Its count includes its share of the bonds, so a formally empty shell has one too.", "In our tests against measurement (in arXiv:1505.05245 and arXiv:2007.11150), r²SCAN put the d states of Zn and Cd 1.6 to 3.2 eV too high.", "Energies are from the Fermi level, and states are counted down to −17 eV. A shell may have gaps between its marks, so its centre is a mean and needn't be a level. Weight in a distant band can pull a mark far out, and the centre too.", "Densities of states are of both spins, and are converged to about 5%, except beside narrow peaks and in dips. Those at the Fermi level are averaged over about 0.1 eV, so beside a steep edge they take in its tail.", "The rest of the states lies in shells that aren't named, such as most elements' outer s, or in no orbital, as between the atoms. Most metals' empty p shells aren't projected on, so their neighbours' counts and shares take in part of that weight.", "These states are calculated without spin–orbit coupling, which would split Sn 5p.", "The remaining notes are on the crystal's structure and ground state.", "Without a U, r²SCAN can turn an insulating sulfide or selenide with moments into a metal, as r²SCAN did GaV₄S₈ in our tests, though most such metals had no gap in HSE06 either.", "r²SCAN can give a metal moments that are too large, or that the real one lacks, and can choose the wrong order."], "values": {"filled_shells": {"Cd 4d": {"electrons_per_atom": 10.0, "centre_eV": -9.7, "lower_mark_eV": -9.9, "upper_mark_eV": -9.3}, "Cr 3d": {"electrons_per_atom": 4.7, "centre_eV": -3.34, "lower_mark_eV": -6.3, "upper_mark_eV": -1.8}, "Sn 5s": {"electrons_per_atom": 1.5, "centre_eV": -7.28, "lower_mark_eV": -13.6, "upper_mark_eV": -0.5}, "Sn 5p": {"electrons_per_atom": 1.8, "centre_eV": null, "lower_mark_eV": null, "upper_mark_eV": -3.2}, "S 3p": {"electrons_per_atom": 4.8, "centre_eV": -4.22, "lower_mark_eV": -6.8, "upper_mark_eV": -2.4}}, "states_at_the_fermi_level_per_eV_per_atom": 0.25, "mean_states_per_eV_per_atom_in_ranges_from_the_fermi_level": {"−1.5 to 0 eV": 0.095, "−0.3 to 0 eV": 0.21, "0 to 0.3 eV": 0.35, "0 to 1.5 eV": 0.49}, "shares_at_the_fermi_level_percent": {"Cr 3d": 36, "S 3p": 32, "Sn 5s": 15, "Sn 5p": 2, "the rest": 14}, "states_at_the_fermi_level_per_eV_per_atom_of_its_element": {"Cd 4d": 0.003, "Cr 3d": 0.63, "Sn 5s": 0.27, "Sn 5p": 0.039, "S 3p": 0.14}}, "structure": {"cell": {"a": 7.405, "b": 7.564, "c": 10.775}, "sites": [["Cd", "4e", 0, 0.25, 0.6297], ["Cr", "4c", 0.25, 0.25, 0.25], ["Sn", "4a", 0, 0, 0], ["S", "8h", 0, 0.0362, 0.2447], ["S", "8i", 0.2462, 0.25, 0.0278]], "relaxed_in": "r²SCAN", "starting_structure": "a calculated one from the Alexandria database"}, "ground_state": {"method": "r²SCAN", "program": "our DFT code", "energy_above_hull_meV_per_atom": 67, "magnetic_order": "ferromagnetic"}, "notes_on_the_results": {"notes": ["Part of Sn 5p lies far down, among the s bands, which pull its lower mark down to −14.5 eV, and can pull its centre too, which comes out at −7.19 eV, so neither is given as a value.", "Within 1.5 eV of the Fermi level the density of states, per eV and atom and averaged over about 0.1 eV, is highest (0.65) at +1.35 eV. Unaveraged, it is under 0.002, as in a gap or a very light band, from about −1.63 to −1.43 eV."]}, "run_times": {"this_property": ["Our DFT code, r²SCAN single point with density of states (14 atoms, 7×7×7 k-mesh, 13×13×13 k-mesh for the density of states, spin-polarised): 2.7 min on 16 vCPUs (Intel Xeon)."]}}